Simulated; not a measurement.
{"formula": "Mg6GeO8", "space_group": "Fm-3m", "property": "point defect", "of": {"defect": "interstitial Mg"}, "method": {"name": "HSE06 supercell at one k-point, with the atoms held where r²SCAN left them after a search in PBEsol, and corrected for its size", "program": "VASP 6.6.1, with our DFT code for the band gap and the permittivities, and pydefect 0.10.1 for the correction", "known_error": "This sort of defect wasn't checked systematically, but donors' levels deeper than 0.1 eV were 0.3 eV from measured ones on average, and anion vacancies' 0.5 eV."}, "notes": ["Charges from +2 to 0 were calculated, in a supercell of 90 atoms whose images lie 10.3 Å apart. There, at one mean-value k-point, away from Γ, VASP relaxed six defect structures with PBEsol, and then, with r²SCAN, the best at each charge that the defect held. A relaxation stops, often at its first step in the second functional, once it is predicted to gain under 4 meV more in the first or 8 meV in the second, and that gain is counted. One that runs out of steps may have up to 50 meV left. The size correction (after Kumagai and Oba) uses a static permittivity of 8.7.", "Only its likeliest places were calculated, so a lower one may have been missed. Only the nearest neighbours are listed, so longer bonds may be left out.", "The remaining notes are on the crystal's structure and ground state.", "The gap in r²SCAN is typically 20 to 30% too narrow, by our tests."], "caution": "Some of these results are doubtful; see the notes after them.", "structure": {"cell": {"a": 8.386}, "sites": [["Mg", "24d", 0, 0.25, 0.25], ["Ge", "4a", 0, 0, 0], ["O", "8c", 0.25, 0.25, 0.25], ["O", "24e", 0.2274, 0, 0]], "relaxed_in": "r²SCAN", "starting_structure": "a calculated one from the Alexandria database"}, "values": {"host_band_gap_eV": 6.18, "stable_charges": null, "transition_levels": [{"charges": "+2/+1", "above_valence_band_eV": null, "below_conduction_band_eV": null}, {"charges": "+1/0", "above_valence_band_eV": null, "below_conduction_band_eV": null}]}, "ground_state": {"method": "r²SCAN", "program": "our DFT code", "energy_above_hull_meV_per_atom": 11, "magnetic_order": "none"}, "notes_on_the_results": {"notes": ["VASP then ran HSE06 on two of the defect's structures and on the perfect cell, with the atoms held. Those are the states that were stable in r²SCAN or might become so, and the hybrid hasn't tested any other charge. The valence-band top is the perfect cell's highest level, moved by r²SCAN's step from its k-point to the true top, and the gap of 6.2 eV is HSE06's by our DFT code.", "As the Fermi level rises through the gap, the defect's charge seems to go from +2 to +1, then 0. (+2/+1) isn't settled: at a charge of +1, the study in r²SCAN, with self-interaction taken out, traps its electron, and the hybrid binds it less than that study does, and by under 0.6 eV if at all, on a structure from that study. (+1/0) isn't settled: at a charge of +1, the study in r²SCAN, with self-interaction taken out, traps its electron, and the hybrid binds it less than that study does, and by under 0.6 eV if at all, on a structure from that study. It isn't known whether the defect can turn negative.", "Counting from the valence-band top, the study from r²SCAN's energies, in the same gap, has (+2/+1) at 4.66 eV; (+1/0) not settled. That study's energy at a charge of +1 isn't plain r²SCAN's, whose self-interaction tends to spread a carrier. The trapped electron's energy is taken from its orbital, as calculated in the same structure without that carrier. Not all of that study's levels are settled.", "At a charge of +2, it has 6 O at 2.14 Å.", "With self-interaction taken out, the study in r²SCAN traps an electron 1.52 eV from the conduction-band bottom, at a charge of +1. Methods can differ by half an eV or more on such a carrier, even on one structure.", "These further numbers aren't settled. A state at a charge of +1 isn't counted, since a carrier is bound less than in r²SCAN with its self-interaction taken out. If it is counted, then by HSE06's own states, at +2 and +1, (+2/+1) lies 0.57 eV below the conduction-band bottom.", "HSE06 often makes so wide a gap too narrow, by a few tenths of an eV or, in the widest, by over 2 eV, so levels may lie further from one edge or both than is given, and one just inside the true gap may be missed."]}, "run_times": {"this_property": ["Our DFT code, r²SCAN single point (15 atoms, 4×4×4 k-mesh): 4 s on 4 vCPUs (AMD EPYC).", "Our DFT code, HSE06 single point with band energies (15 atoms, 4×4×4 k-mesh, bands at 1 k-point): 19 s on 16 vCPUs (AMD EPYC).", "Our DFT code, r²SCAN single point with band energies (15 atoms, 5×5×5 k-mesh, bands at 4 k-points): 4 s on 4 vCPUs (AMD EPYC).", "Our DFT code, r²SCAN DFPT Γ-point phonons, permittivity and Born charges with their ground state (15 atoms, 4×4×4 k-mesh, further k-points of its own for the field's response): 16 s on 16 vCPUs (AMD EPYC).", "pydefect, finite-size charge corrections, 11 runs: 2 to 4 s each on 4 vCPUs (AMD EPYC), summing to 29 s.", "Its runs, timed or not, include those on the perfect crystal, and the semilocal search for the defect's structures."]}}